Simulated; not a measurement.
{"formula": "Rb2SnI6", "space_group": "Fm-3m", "property": "Seebeck coefficient against doping and temperature", "of": {"carriers": "holes"}, "method": {"name": "Boltzmann equation at a constant relaxation time, on HSE06's bands with spin–orbit coupling, as our own script fitted them to its levels and r²SCAN's", "program": "The DFT code and BoltzTraP2 26.3.1", "known_error": "In our tests on five undoped semimetals at 300 K, it had the wrong sign in two, and missed the measured coefficients by 8 to 79 μV/K, while it gave another, Fe₂VAl, a false gap of about 1 eV. In later tests with the DFT code on ScAs and WSi₂, whose bands overlap by over 1 eV, it had the right signs, and missed their small coefficients by up to 7 μV/K. In our tests on 16 doped crystals with gaps under 1 eV in r²SCAN, it missed 66 measured coefficients by 20 μV/K in the median, and nine in ten by under 70."}, "notes": ["BoltzTraP2 interpolated the bands from 34 k-points that symmetry leaves distinct, and misses further points near the edges by about 2 meV.", "The undoped values hang on the gap, and the coefficient above all on the assumption that electrons and holes have the same relaxation time. At 300 K they hold only for a perfect crystal, since a real one's defects can outnumber so few carriers. At 300 K the coefficient can be tens of μV/K off, since the sums count no state over 18 kT from the Fermi level.", "Each mass is that of one parabolic band with as many holes and the same conductivity or Seebeck coefficient. Those are of the holes alone, and count the undoped crystal's own among them.", "While one sign of carrier conducts, the coefficient depends on how the relaxation time changes with energy, and not on its length. The second set of values has scattering in proportion to the density of states, which in doped crystals missed measurements by more, nearly always falling short, and sometimes had the wrong sign.", "Doping only moves the Fermi level in the static crystal's bands, which is crude at 10²¹ per cm³. Phonon drag and polarons are left out, and whether the crystal can be so doped or so heated isn't calculated.", "The remaining notes are on the crystal's structure and ground state.", "A real form can lie above another if it is made at high pressure or temperature. DFT can also misrank two forms, as r²SCAN puts rutile above anatase, and hcp Co above bcc.", "The ground state's two gaps alone don't show whether spin–orbit coupling has inverted the bands."], "caution": "Some of these results are doubtful; see the notes after them.", "values": {"net_doping_per_cm3": [1e+18, 1e+19, 1e+20, 1e+21], "seebeck_coefficient_microvolt_per_K": {"300 K": [524, 328, 151, 63], "600 K": [525, 437, 249, 107], "900 K": [-129, 358, 308, 137]}, "seebeck_coefficient_with_scattering_by_density_of_states_microvolt_per_K": {"300 K": [461, 267, 95, 4], "600 K": [-82, 344, 169, 32], "900 K": [-343, -202, 203, 62]}, "conductivity_over_relaxation_time_1e18_per_ohm_m_s": {"300 K": [0.032, 0.32, 3.0, 21], "600 K": [0.029, 0.26, 2.5, 20], "900 K": [0.19, 0.26, 2.1, 17]}, "undoped_seebeck_coefficient_microvolt_per_K": {"300 K": -505, "600 K": -272, "900 K": -202}, "undoped_seebeck_coefficient_with_scattering_by_density_of_states_microvolt_per_K": {"300 K": -928, "600 K": -486, "900 K": -333}, "undoped_conductivity_over_relaxation_time_1e18_per_ohm_m_s": {"300 K": 2.9e-05, "600 K": 0.019, "900 K": 0.22}, "undoped_carriers_of_each_sign_per_cm3": {"300 K": 220000000000000.0, "600 K": 1.6e+17, "900 K": 2e+18}, "fermi_level_below_the_valence_band_top_eV": {"300 K": [-0.09, -0.03, 0.05, 0.21], "600 K": [-0.25, -0.13, 0.0, 0.18], "900 K": [-0.37, -0.26, -0.08, 0.15]}, "conductivity_mass_in_electron_masses": {"300 K": [0.88, 0.89, 0.95, 1.3], "600 K": [1.1, 1.1, 1.1, 1.4], "900 K": [1.3, 1.3, 1.4, 1.7]}, "seebeck_mass_in_electron_masses": {"300 K": [1.3, 1.3, 1.3, 2.1], "600 K": [1.5, 1.5, 1.6, 2.0], "900 K": [1.7, 1.7, 1.7, 1.8]}, "highest_power_factor_over_relaxation_time_1e10_W_per_m_K2_s": {"300 K": 8.4, "600 K": 23, "900 K": 33}, "doping_at_that_power_factor_per_cm3": {"300 K": 1e+21, "600 K": 8e+20, "900 K": 7e+20}, "seebeck_coefficient_at_that_power_factor_microvolt_per_K": {"300 K": 63, "600 K": 121, "900 K": 161}, "with_a_coefficient_of_at_least_100_microvolt_per_K": {"highest_power_factor_over_relaxation_time_1e10_W_per_m_K2_s": {"300 K": 6.8}, "doping_at_that_power_factor_per_cm3": {"300 K": 1e+20}, "seebeck_coefficient_at_that_power_factor_microvolt_per_K": {"300 K": 127}}, "gap_of_these_bands_eV": 0.56}, "structure": {"cell": {"a": 11.505}, "sites": [["Rb", "8c", 0.25, 0.25, 0.25], ["Sn", "4a", 0, 0, 0], ["I", "24e", 0.2489, 0, 0]], "relaxed_in": "r²SCAN+rVV10", "starting_structure": "a measured one from the Crystallography Open Database"}, "ground_state": {"method": "r²SCAN+rVV10", "program": "dft", "energy_above_hull_meV_per_atom": 11, "magnetic_order": "none"}, "notes_on_the_results": {"notes": ["The bands are r²SCAN's, corrected by a fit to HSE06's own levels at 34 k-points. Near the edges the fit misses a point that is left out of it by about 3 meV, on average.", "The bands have a gap of 0.56 eV, against a gap of 0.14 eV in r²SCAN with spin–orbit coupling. HSE06 was made self-consistent on a thin k-mesh, which can widen a narrow gap by about 0.05 eV.", "Within 0.3 eV of their top, the valence bands have maxima at Γ (one valley, shared by 2 bands).", "The undoped crystal's own electrons and holes change the coefficient by 10 μV/K or more up to 10¹⁸ per cm³ at 600 K and up to 10¹⁹ at 900 K, and the second set's often at heavier doping and lower temperature too. Those values, of which some even have their sign reversed, hang on the gap, and on giving electrons and holes the same relaxation time.", "The highest power factor is sought among the dopings of 10¹⁷ to 10²¹ per cm³ that give the coefficient the carriers' own sign, and leave the Fermi level within 0.5 eV of the gap. At 300 K it is still rising at one of those limits. At 300 K its coefficient is under 100 μV/K in size, so the carriers' own conduction of heat would leave a poor thermoelectric.", "The remaining notes are on the crystal's structure and ground state.", "The crystal lies 11 meV per atom above another structure of this formula, one from Alexandria in space group P2_1/c.", "In r²SCAN+rVV10, a gap as narrow as this crystal's is often half the real one, or less."]}, "run_times": {"this_property": ["r²SCAN single point, 2 runs (9 atoms): 9 s (3×3×3 k-mesh) and 13 s (5×5×5 k-mesh) on 4 vCPUs (AMD EPYC).", "r²SCAN single point with band energies, 2 runs (9 atoms, 4×4×4 k-mesh): 10 s (bands at 2 k-points) and 17 s (bands at 32 k-points) on 4 vCPUs (AMD EPYC).", "r²SCAN+SOC single point with band energies, 3 runs (9 atoms, 4×4×4 k-mesh): from 7 s (bands at 7 k-points) to 50 s (bands at 42 k-points) on 16 vCPUs, summing to 68 s.", "r²SCAN+SOC single point with band energies, 2 runs (9 atoms, 4×4×4 k-mesh, bands at 3 k-points): 19 to 88 s each on 4 vCPUs (Intel Xeon).", "Gaussian-process model of a hybrid's correction to the bands, 3 runs: 1 s each on 4 vCPUs (AMD EPYC), summing to 3 s.", "HSE06+SOC single point with band energies, 2 runs (9 atoms, 2×2×2 k-mesh, light settings): 78 s (bands at 13 k-points) and 2.9 min (bands at 18 k-points) on 16 vCPUs.", "BoltzTraP2, band interpolation and Boltzmann transport (9 atoms, 9 bands, 34 irreducible k-points): 4 s on 4 vCPUs (AMD EPYC).", "BoltzTraP2, band interpolation and search for valleys (9 atoms, 9 bands, 34 irreducible k-points): 2 s on 4 vCPUs (AMD EPYC).", "Together these used 96 vCPU-minutes."]}}